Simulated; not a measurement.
{"formula": "Cu3GaTe4", "space_group": "R3m", "property": "Bader charges", "method": {"name": "r²SCAN+rVV10, with Bader's analysis of the density", "program": "our DFT code", "known_error": "In our tests on over 100 crystals, our DFT code's and VASP's mean charges of an element differed by 0.01 e in the median, and by about 0.3 e at most, in perchlorates, where our DFT code's match a calculation with all the electrons."}, "notes": ["Sites are numbered by element in the order of the structure's list, and are given only where an element's atoms differ by 0.05 e or more.", "A Bader charge is not an oxidation state: in a salt it's usually smaller, and in an alloy it also counts how the atoms share the space.", "Our own script averages the atoms' charges, and gives any maximum of the density on a bond between two like atoms of a non-metal or metalloid to those atoms.", "Electrons between the atoms, as in an electride, count as an atom's unless the density has a maximum there.", "The values leave out spin–orbit coupling."], "caution": "The crystal's structure or ground state is in some doubt; see the notes after the results.", "values": {"mean_charges_e": {"Cu": 0.2, "Ga": 0.62, "Te": -0.31}, "charges_of_unlike_sites_e": {"Te1": -0.28, "Te2": -0.42, "Te3": -0.28, "Te4": -0.25}, "mean_basin_volumes_Å3": {"Cu": 16.4, "Ga": 18.8, "Te": 34.5}}, "structure": {"cell": {"a": 4.168, "c": 41.022}, "sites": [["Cu", "3a", 0, 0, 0], ["Cu", "3a", 0, 0, 0.2523], ["Cu", "3a", 0, 0, 0.5055], ["Ga", "3a", 0, 0, 0.7464], ["Te", "3a", 0, 0, 0.1905], ["Te", "3a", 0, 0, 0.4425], ["Te", "3a", 0, 0, 0.6838], ["Te", "3a", 0, 0, 0.9384]], "relaxed_in": "r²SCAN+rVV10", "starting_structure": "a calculated one from the Alexandria database"}, "ground_state": {"method": "r²SCAN+rVV10", "program": "our DFT code", "energy_above_hull_meV_per_atom": 52, "magnetic_order": "none"}, "notes_on_the_results": {"notes": ["The remaining notes are on the crystal's structure and ground state.", "Another structure of this formula, one from Alexandria in space group Pmn2_1, lies 34 meV per atom below the crystal."]}, "run_times": {"this_property": ["Our DFT code, r²SCAN+rVV10 single point with Bader charges (8 atoms, 432 k-points): 84 s on 4 vCPUs (Intel Xeon)."]}}